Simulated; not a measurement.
{"formula": "Mn3NiN", "space_group": "Pm-3m", "property": "thermal expansion", "method": {"name": "harmonic phonons by finite displacements in r²SCAN", "program": "Our DFT code for the forces and phonopy 4.13 for the interpolation, with our own scripts for the force constants and sums", "known_error": "In our tests of r²SCAN, 11 of 136 crystals with a measured structure had an imaginary mode, and in 7 crystals whose lowest mode was at 20i to 73i cm⁻¹, VASP's lay within 9 cm⁻¹ of it."}, "notes": ["Its magnetic state has less symmetry than its space group, as has any distortion that comes with it, which can split modes, and where it makes two kinds of one named point, the softer is listed.", "The electrons are smeared by 0.15 eV, which weakens any anomaly that comes from the Fermi surface.", "The k-points can move a metal's low modes far: in our tests a denser mesh raised one by half in one metal, and made a large imaginary one real in another.", "The remaining notes are on the crystal's structure and ground state.", "r²SCAN can give a metal moments that are too large, or that the real one lacks, and can choose the wrong order.", "r²SCAN's large moments on Mn made several metals' volumes over 5% too large in our tests."], "caution": "Some of these results are doubtful; see the notes after them.", "values": {"mean_linear_expansion_at_300_K_1e-6_per_K": null}, "structure": {"cell": {"a": 3.88}, "sites": [["Mn", "3c", 0, 0.5, 0.5], ["Ni", "1a", 0, 0, 0], ["N", "1b", 0.5, 0.5, 0.5]], "relaxed_in": "r²SCAN", "starting_structure": "a measured one from the Crystallography Open Database"}, "ground_state": {"method": "r²SCAN", "program": "our DFT code", "energy_above_hull_meV_per_atom": 53, "magnetic_order": "antiferromagnetic"}, "notes_on_the_results": {"notes": ["No expansion was calculated, since the quasi-harmonic approximation needs every phonon to be real.", "The imaginary modes weren't calculated again with more k-points, although too few can make one where the bands are steep.", "There are imaginary modes at 2 of the 6 wavevectors that were calculated. The lowest calculated mode is 45i cm⁻¹ at R. It has 100% of its kinetic energy on Mn. Mn moves furthest. So in r²SCAN the crystal would distort at 0 K, but that functional can invent such a mode in a magnetic metal. In our test it gave a stable ferromagnet (hcp Co) a mode of about 250i cm⁻¹ in two codes, where PBEsol has a real one at 266 cm⁻¹.", "The remaining notes are on the crystal's structure and ground state.", "In its magnetic order, a distortion strains the crystal by up to 0.8% and shifts atoms by up to 0.06 Å, which is averaged out in the structure that is given."]}, "run_times": {"this_property": ["Our DFT code, r²SCAN single point, 27 runs (spin-polarised): from 24 s (10 atoms, 800 k-points) to 2.6 min (20 atoms, 400 k-points) on 16 vCPUs, summing to 37 min.", "phonopy, phonon spectrum and thermal properties from given force constants (5 atoms): 3 s on 4 vCPUs (Intel Xeon).", "phonopy, phonon density of states from given force constants (5 atoms): 3 s on 4 vCPUs (Intel Xeon).", "Together these used 9.8 vCPU-hours."]}}